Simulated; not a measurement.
{"formula": "HgTaS2", "space_group": "R-3m", "property": "plasma frequency and Fermi velocity", "method": {"name": "r²SCAN+rVV10", "program": "The DFT code and BoltzTraP2 26.3.1", "known_error": "In our tests on 28 metals, its plasma frequencies missed the measured ones by 13% in the median and were mostly too high, most of all in the magnets Fe and FeSn, at 1.7 and 2.6 times the measured."}, "notes": ["BoltzTraP2 interpolated the bands from 264 irreducible k-points. The sums over the Fermi surface are at 300 K, without spin–orbit coupling. The plasma frequency is Drude's, unscreened. All electrons are taken to have one mean free path λ, which isn't calculated. Correlations that make electrons heavier are left out."], "caution": "The crystal's structure or ground state is in some doubt; see the notes after the results.", "structure": {"cell": {"a": 3.344, "c": 26.531}, "sites": [["Hg", "3a", 0, 0, 0], ["Ta", "3b", 0, 0, 0.5], ["S", "6c", 0, 0, 0.2245]], "relaxed_in": "r²SCAN+rVV10", "starting_structure": "a calculated one from the Materials Project"}, "values": {"plasma_frequency_eV": 4.02, "rms_fermi_velocity_1e5_m_per_s": 5.7, "resistivity_times_mean_free_path_1e-16_ohm_m2": 18.4, "lowest_plasma_frequency_eV": 2.14, "highest_plasma_frequency_eV": 4.69, "resistivity_times_mean_free_path_along_best_axis_1e-16_ohm_m2": 13.9, "resistivity_times_mean_free_path_along_worst_axis_1e-16_ohm_m2": 52.1}, "ground_state": {"method": "r²SCAN+rVV10", "program": "dft", "energy_above_hull_meV_per_atom": 54, "magnetic_order": "none"}, "notes_on_the_results": {"notes": ["The plasma frequency is 4.69 eV in the ab plane and 2.14 along c, with a root mean square of 4.02. On their own k-mesh, these sums have 0.41 states per eV and atom at the Fermi level.", "The resistivity times λ is 13.9 × 10⁻¹⁶ Ω m² in the ab plane and 52.1 along c, with a harmonic mean of 18.4.", "The remaining notes are on the crystal's structure and ground state.", "The crystal lies 54 meV per atom above another structure of this formula, one from Alexandria in space group C2."]}, "run_times": {"this_property": ["r²SCAN+rVV10 single point with band energies, 3 runs (4 atoms, 675 k-points): from 11 s (bands at 111 k-points) to 15 s (bands at 264 k-points) on 4 vCPUs (AMD EPYC), summing to 39 s.", "BoltzTraP2, band interpolation and Boltzmann transport, 2 runs (4 atoms, 4 bands): 5 s (111 irreducible k-points) and 5 s (264 irreducible k-points) on 4 vCPUs (AMD EPYC).", "Together these used 3.3 vCPU-minutes."]}}